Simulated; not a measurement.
{"formula": "NdOCl", "space_group": "P4/nmm", "property": "Seebeck coefficient against doping and temperature", "of": {"carriers": "electrons"}, "method": {"name": "Boltzmann equation at a constant relaxation time, on r²SCAN's bands with spin–orbit coupling", "program": "VASP 6.6.1 and BoltzTraP2 26.3.1", "known_error": "In our only tests with gaps over 1 eV in r²SCAN, on three oxides and TiCoSb, whose gaps reach 2.2 eV, it fell short of all 14 measured coefficients, typically by a third."}, "notes": ["The bands are VASP's, with its own PAW files, since our DFT code can't give spin–orbit coupling with the PAW files that we made to hold 4f in the core. So their gap without the coupling can differ from the ground state's.", "BoltzTraP2 interpolated the bands from 207 k-points that symmetry leaves distinct, and misses further points near the edges by about 1 meV.", "Each mass is that of one parabolic band with as many electrons and the same conductivity or Seebeck coefficient.", "The values without an axis are for grains of all orientations side by side.", "While one sign of carrier conducts, the coefficient depends on how the relaxation time changes with energy, and not on its length. The second set of values has scattering in proportion to the density of states, which in doped crystals missed measurements by more, nearly always falling short, and sometimes had the wrong sign.", "Doping only moves the Fermi level in the static crystal's bands, which is crude at 10²¹ per cm³. Phonon drag and polarons are left out, and whether the crystal can be so doped or so heated isn't calculated.", "The remaining notes are on the crystal's structure and ground state.", "Nd is calculated as trivalent, with its 4f electrons held in the core, so their moment and levels are left out. Its PAW file is pslibrary's, regenerated with an added f projector that was set by agreement with VASP.", "The gap in r²SCAN is usually too narrow, but the 4f levels that are left out, above all Pr's and Tb's, can really lie inside a wide gap, and make the real one narrower still."], "caution": "Some of these results are doubtful; see the notes after them.", "values": {"net_doping_per_cm3": [1e+18, 1e+19, 1e+20, 1e+21], "seebeck_coefficient_microvolt_per_K": {"300 K": [-410, -219, -71, null], "600 K": [-501, -305, -130, -78], "900 K": [-563, -367, -187, -113]}, "seebeck_coefficient_with_scattering_by_density_of_states_microvolt_per_K": {"300 K": [-361, -176, -47, null], "600 K": [-452, -258, -93, 46], "900 K": [-506, -310, -129, 14]}, "seebeck_coefficient_by_axis_microvolt_per_K": {"a": {"300 K": [-410, -219, -71, null], "600 K": [-501, -305, -130, -79], "900 K": [-563, -367, -186, -111]}, "c": {"300 K": [-410, -218, -71, null], "600 K": [-500, -305, -131, -77], "900 K": [-563, -367, -187, -119]}}, "conductivity_over_relaxation_time_1e18_per_ohm_m_s": {"300 K": [0.054, 0.54, 5.3, null], "600 K": [0.053, 0.53, 5.2, 36], "900 K": [0.05, 0.5, 4.8, 31]}, "conductivity_over_relaxation_time_by_axis_1e18_per_ohm_m_s": {"a": {"300 K": [0.062, 0.61, 6.0, null], "600 K": [0.06, 0.6, 5.9, 42], "900 K": [0.057, 0.57, 5.5, 36]}, "c": {"300 K": [0.04, 0.39, 3.8, null], "600 K": [0.038, 0.38, 3.7, 25], "900 K": [0.037, 0.36, 3.5, 22]}}, "fermi_level_above_the_conduction_band_bottom_eV": {"300 K": [-0.06, 0.01, 0.14, null], "600 K": [-0.17, -0.05, 0.13, 0.48], "900 K": [-0.31, -0.12, 0.09, 0.42]}, "conductivity_mass_in_electron_masses": {"300 K": [0.52, 0.52, 0.54, null], "600 K": [0.53, 0.53, 0.55, 0.78], "900 K": [0.56, 0.56, 0.58, 0.9]}, "seebeck_mass_in_electron_masses": {"300 K": [0.52, 0.52, 0.53, null], "600 K": [0.53, 0.53, 0.54, 1.4], "900 K": [0.57, 0.58, 0.61, 1.4]}, "highest_power_factor_over_relaxation_time_1e10_W_per_m_K2_s": {"300 K": 3.5, "600 K": 22, "900 K": 40}, "doping_at_that_power_factor_per_cm3": {"300 K": 7e+20, "600 K": 1e+21, "900 K": 1e+21}, "seebeck_coefficient_at_that_power_factor_microvolt_per_K": {"300 K": -33, "600 K": -78, "900 K": -113}, "with_a_coefficient_of_at_least_100_microvolt_per_K": {"highest_power_factor_over_relaxation_time_1e10_W_per_m_K2_s": {"300 K": 3.1, "600 K": 8.8}, "doping_at_that_power_factor_per_cm3": {"300 K": 3e+19, "600 K": 1e+20}, "seebeck_coefficient_at_that_power_factor_microvolt_per_K": {"300 K": -130, "600 K": -121}}, "gap_of_these_bands_eV": 5.12}, "structure": {"origin_choice": 2, "cell": {"a": 4.051, "c": 6.805}, "sites": [["Nd", "2c", 0.25, 0.25, 0.1739], ["O", "2a", 0.75, 0.25, 0], ["Cl", "2c", 0.25, 0.25, 0.6284]], "relaxed_in": "r²SCAN", "starting_structure": "a measured one from the Crystallography Open Database"}, "ground_state": {"method": "r²SCAN", "program": "our DFT code", "energy_above_hull_meV_per_atom": 0, "magnetic_order_without_4f_moments": "none"}, "notes_on_the_results": {"notes": ["The bands have a gap of 5.12 eV, against a gap of 5.18 eV without spin–orbit coupling. The 4f electrons of Nd are held in the core. That leaves out their moments, which would scatter the carriers, and their levels, which may lie in the gap and trap them.", "Within 0.3 eV of their bottom, the conduction bands have minima at Γ (one valley).", "A null Seebeck coefficient at one doping is where the Fermi level would lie over 0.5 eV beyond the gap, which wasn't calculated.", "The highest power factor is sought among the dopings of 10¹⁷ to 10²¹ per cm³ that give the coefficient the carriers' own sign, and leave the Fermi level within 0.5 eV of the gap. At 300, 600 and 900 K it is still rising at one of those limits. At 300 and 600 K its coefficient is under 100 μV/K in size, so the carriers' own conduction of heat would leave a poor thermoelectric."]}, "run_times": {"this_property": ["VASP, r²SCAN single point, 2 runs (6 atoms): 26 s (75 k-points, light settings) and 40 s (192 k-points) on 4 vCPUs.", "VASP, r²SCAN single point with band energies (6 atoms, 96 k-points, bands at 117 k-points): 1.8 min on 4 vCPUs (Intel Xeon).", "VASP, r²SCAN+SOC single point with band energies, 3 runs (6 atoms, 96 k-points): from 4.8 min (bands at 30 k-points) to 15 min (bands at 159 k-points) on 4 vCPUs (AMD EPYC), summing to 27 min.", "BoltzTraP2, band interpolation and Boltzmann transport (6 atoms, 10 bands, 207 irreducible k-points): 6 s on 4 vCPUs (Intel Xeon).", "BoltzTraP2, band interpolation and search for valleys (6 atoms, 10 bands, 207 irreducible k-points): 3 s on 4 vCPUs (AMD EPYC).", "Together these used 2.0 vCPU-hours."]}}